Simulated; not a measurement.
{"formula": "Mg2TaN3", "space_group": "C2/m", "property": "dielectric response", "method": {"name": "r²SCAN perturbation theory, at 0 K", "program": "dft", "known_error": "In our tests against measurements, in r²SCAN, electronic permittivities over 5, in transition metals' compounds, were typically 16% too high (12 crystals), and static ones over 40 were from 6 to 130% too high, the largest worst (8, mostly measured at room temperature)."}, "notes": ["The indices and the reflectance, at normal incidence, hold well below the gap and above the vibrations, and the polarisability is by Clausius and Mossotti's relation. A single permittivity is a mean over directions, and the single index and the reflectance follow from the mean electronic permittivity. The principal indices are listed lowest first, and the birefringence is their spread.", "Tensors have x along a and y in the plane of a and b, and a Born tensor is that of the atom at its site's listed position, with a row for each direction of the field. An element's sites are numbered in the structure's order.", "The listed frequencies are harmonic, at Γ and transverse, with each degenerate set given once. Stability away from Γ wasn't calculated.", "The values leave out spin–orbit coupling.", "The remaining notes are on the crystal's structure and ground state.", "The gap in r²SCAN is typically 20 to 30% too narrow, by our tests."], "values": {"static_permittivity": 57.8, "electronic_permittivity": 7.31, "ionic_permittivity": 50.5, "refractive_index": 2.7, "principal_refractive_indices": [2.466, 2.8, 2.828], "birefringence": 0.362, "reflectance_below_the_gap": 0.212, "electronic_polarisability_Å3_per_formula_unit": 10.1, "static_permittivity_tensor": [[81.5, 0, 0.7], [0, 69.5, 0], [0.7, 0, 22.4]], "electronic_permittivity_tensor": [[8.0, 0, 0.09], [0, 7.84, 0], [0.09, 0, 6.09]], "born_charges_e": [{"site": "Mg1", "mean": 2.28, "tensor": [[1.45, 0, 0.03], [0, 2.37, 0], [0, 0, 3.03]]}, {"site": "Mg2", "mean": 1.81, "tensor": [[2.26, 0, 0.01], [0, 2.32, 0], [-0.06, 0, 0.85]]}, {"site": "Mg3", "mean": 2.27, "tensor": [[2.11, 0, -0.01], [0, 1.66, 0], [0, 0, 3.03]]}, {"site": "Ta", "mean": 6.56, "tensor": [[7.91, 0, 0.07], [0, 7.64, 0], [0.13, 0, 4.13]]}, {"site": "N1", "mean": -3.66, "tensor": [[-2.96, 0, -0.62], [0, -4.89, 0], [-0.55, 0, -3.14]]}, {"site": "N2", "mean": -3.61, "tensor": [[-4.46, -0.94, 0.27], [-0.84, -3.38, -0.53], [0.22, -0.46, -2.98]]}], "infrared_active_frequencies_cm-1": [129, 141, 228, 281, 283, 297, 341, 351, 368, 376, 399, 447, 481, 523, 549, 569, 587, 730], "permittivity_that_each_adds": [15.5, 13.1, 0.28, 2.91, 6.62, 0.78, 2.15, 1.93, 2.52, 2.22, 1.68, 0.47, 0.1, 0.02, 0.04, 0.04, 0.04, 0.0], "other_optical_frequencies_cm-1": [36, 205, 206, 293, 356, 357, 423, 442, 539, 543, 550, 562, 588, 588, 721], "highest_polar_longitudinal_frequency_cm-1": 734}, "structure": {"cell": {"a": 5.35, "b": 9.251, "c": 5.352, "beta": 109.66}, "sites": [["Mg", "2a", 0, 0, 0], ["Mg", "2d", 0, 0.5, 0.5], ["Mg", "4g", 0, 0.3372, 0], ["Ta", "4h", 0, 0.168, 0.5], ["N", "4i", 0.2309, 0, 0.7377], ["N", "8j", 0.2478, 0.1742, 0.2672]], "relaxed_in": "r²SCAN", "starting_structure": "a guess, made by putting other elements into another crystal's structure, and relaxing or resizing it with learned potentials"}, "ground_state": {"method": "r²SCAN", "program": "dft", "energy_above_hull_meV_per_atom": 0, "magnetic_order": "none"}, "notes_on_the_results": {"notes": ["Of the 50.5 that the ions add to the mean permittivity, 15.5 comes from the vibration at 129 cm⁻¹ (kinetic energy 44% Mg, 29% Ta and 27% N), 13.1 from that at 141 cm⁻¹ (42% Mg, 30% Ta and 29% N) and 6.62 from that at 283 cm⁻¹ (61% Mg and 38% N). The polar vibrations' mean frequency, weighted by what each adds and taken over inverse squares, is 167 cm⁻¹.", "The lowest optical vibration's kinetic energy is 98% Ta, and the highest one's 100% N.", "The structure's symmetry forbids piezoelectricity."]}, "run_times": {"this_property": ["r²SCAN DFPT Γ-point phonons, permittivity and Born charges with their ground state (12 atoms, 5×5×5 k-mesh, 6×6×6 k-mesh for the field's response in a reduced basis): 4.0 min on 16 vCPUs (AMD EPYC)."]}}